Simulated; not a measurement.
{"conductor": "Ru (hcp)", "space_group": "P6_3/mmc (194)", "shape": "a free-standing (10-10) film with both faces ending in Ru that, as cut, lies 0.78 Å above the next layer", "atoms_in_the_bare_cut's_repeat": "Ru26", "nominal_thickness_nm_at_r²SCAN's_lattice": 3.05, "series": ["The (10-10) films of Ru (hcp) with both faces ending in Ru that, as cut, lies 0.78 Å above the next layer", "Conductors' bare films of about 3 nm in thickness"], "about": "The ballistic conductance counts the channels that are open along the current, with the atoms at rest. It's the most that this perfect periodic structure could pass, with ideal contacts, and isn't a resistivity: a real line conducts far less once it's longer than a mean free path, and roughness can scatter its surface's states most.", "method": "Plane-wave PAW DFT in VASP, in r²SCAN, PBEsol and RPBE, at 450 eV, with the datasets Ru_pv, about 15 Å of vacuum and no dipole correction. The structure is r²SCAN's, and in PBEsol and RPBE it's scaled evenly to that method's own bulk volume, without being relaxed again. The self-consistent run, which gives the work function, has a Gaussian smearing of 0.06 eV, and k-points that span 60 Å or more. In its fixed potential we took the bands and their slopes at 187 k-points in r²SCAN. Our own script then continued each level linearly across its cell of that mesh, found the chemical potential at 300 K, and averaged the number of open channels over the electrons' energies. The bulk's values are calculated likewise, along the same direction. The nominal thickness is that of a layer that holds the conductor's atoms at the bulk's mean volume for an atom. The excess energy is at 0 K, over as much of the bulk crystal as its atoms make. 1 fΩ m² is 10⁻¹⁵ Ω m², and one quantum is 77.5 µS.", "structure_found_by": "It's a flat cut through the crystal. It keeps r²SCAN's bulk lattice along its plane, in the shortest repeat. PBEsol relaxed all its atoms, both as cut and from a shaken start with no symmetry. The shaken one ended no lower, to within 8 meV, so r²SCAN then relaxed the other. Longer repeats and other packings weren't searched, so it needn't be the lowest form, and a real film might reconstruct or break up. r²SCAN's relaxation has 0.1 eV of smearing, and k-points that span 40 Å or more. With those it also tried a start with parallel moments and one with mixed signs. The cell is 0.037 eV lower with moments, so it was relaxed again with them, and the other methods start from those. Each method's final run also started from larger moments, whose state is taken, with no further relaxation, if it's over 3 meV lower. Another magnetic order may be lower still.", "tests": "Our sums gave free electrons' exact conductance within 1% in one, two and three dimensions, but they can miscount at a node or a small gap, usually upwards, unless the mesh there is very fine. Several metals' bulk conductances are within about 1% of those that a second code, our DFT code, gave by another method, and CoSi's and CuAl2's within 3%. A finer mesh moved most tested bulks' by at most about 1%. In seven films, of Cu, Ru, Mo, NiAl, MoP, CoSi and NbAs, a cutoff of 600 eV, 5 Å more vacuum, denser k-points or a finer mesh for the bands moved r²SCAN's conductance by at most 1.1%, its excess energy by 0.4% and its work function by 0.03 eV (0.7%). ", "lab_check": "The conductance hasn't been checked against measurements. The work functions missed our check, on 24 clean faces of ten elements, in films of 1.5 nm or more, against Derry, Kern and Worth's recommended values (as arXiv:1902.07811 quotes them). On average r²SCAN's were 0.28 eV (5.9%) off, PBEsol's 0.20 eV (4.2%) and RPBE's 0.41 eV (8.7%), mostly too low, where our mark was 5%. Their changes between faces were 38 to 43% off, against a mark of 35%, though about 89% had the right sign.", "doubts": ["Some of these results are doubtful; see the notes after them."], "results": {"r²SCAN": {"ballistic_conductance_along": {"[1-210]": {"in_quanta_of_2e2_over_h_per_nm_of_width": 49.2, "per_area_of_the_cross_section_per_fOhm_m2": 1.25, "the_bulk's_per_fOhm_m2": 1.46, "over_the_bulk's": 0.857, "quanta_with_the_chemical_potential_shifted_by_eV": {"-0.2": 51.3, "-0.1": 51.1, "+0.1": 49.0, "+0.2": 50.4}, "percent_in_the_up_spin": 51, "conductivity_over_the_bulk's_if_all_states_had_one_lifetime": 0.727}, "[0001]": {"in_quanta_of_2e2_over_h_per_nm_of_width": 46.4, "per_area_of_the_cross_section_per_fOhm_m2": 1.18, "the_bulk's_per_fOhm_m2": 1.68, "over_the_bulk's": 0.702, "quanta_with_the_chemical_potential_shifted_by_eV": {"-0.2": 49.8, "-0.1": 47.7, "+0.1": 45.1, "+0.2": 45.3}, "percent_in_the_up_spin": 51, "conductivity_over_the_bulk's_if_all_states_had_one_lifetime": 0.502}}, "density_of_states_at_the_chemical_potential_per_eV_and_atom_of_the_conductor": 0.826, "the_bulk's_density_of_states": 0.771, "work_function_eV": 4.77, "excess_energy_eV_per_atom": 0.176, "excess_energy_per_nominal_surface_J_m2": 3.18, "moments_in_the_atoms'_spheres_muB": {"least": -0.02, "most": 0.44, "sum": 0.96}}, "PBEsol": {"lengths_scaled_by": 0.9942, "ballistic_conductance_along": {"[1-210]": {"in_quanta_of_2e2_over_h_per_nm_of_width": 49.0, "per_area_of_the_cross_section_per_fOhm_m2": 1.25, "the_bulk's_per_fOhm_m2": 1.47, "over_the_bulk's": 0.851, "quanta_with_the_chemical_potential_shifted_by_eV": {"-0.2": 51.3, "-0.1": 51.1, "+0.1": 49.6, "+0.2": 51.9}, "percent_in_the_up_spin": 50, "conductivity_over_the_bulk's_if_all_states_had_one_lifetime": 0.691}, "[0001]": {"in_quanta_of_2e2_over_h_per_nm_of_width": 46.3, "per_area_of_the_cross_section_per_fOhm_m2": 1.18, "the_bulk's_per_fOhm_m2": 1.69, "over_the_bulk's": 0.699, "quanta_with_the_chemical_potential_shifted_by_eV": {"-0.2": 49.5, "-0.1": 48.2, "+0.1": 45.9, "+0.2": 46.9}, "percent_in_the_up_spin": 51, "conductivity_over_the_bulk's_if_all_states_had_one_lifetime": 0.501}}, "density_of_states_at_the_chemical_potential_per_eV_and_atom_of_the_conductor": 0.901, "the_bulk's_density_of_states": 0.777, "work_function_eV": 4.9, "excess_energy_eV_per_atom": 0.187, "excess_energy_per_nominal_surface_J_m2": 3.42, "moments_in_the_atoms'_spheres_muB": {"least": 0.0, "most": 0.16, "sum": 0.4}}, "RPBE": {"lengths_scaled_by": 1.0099, "ballistic_conductance_along": {"[1-210]": {"in_quanta_of_2e2_over_h_per_nm_of_width": 48.4, "per_area_of_the_cross_section_per_fOhm_m2": 1.22, "the_bulk's_per_fOhm_m2": 1.43, "over_the_bulk's": 0.849, "quanta_with_the_chemical_potential_shifted_by_eV": {"-0.2": 51.0, "-0.1": 50.6, "+0.1": 48.9, "+0.2": 51.8}, "percent_in_the_up_spin": 50, "conductivity_over_the_bulk's_if_all_states_had_one_lifetime": 0.696}, "[0001]": {"in_quanta_of_2e2_over_h_per_nm_of_width": 46.1, "per_area_of_the_cross_section_per_fOhm_m2": 1.16, "the_bulk's_per_fOhm_m2": 1.65, "over_the_bulk's": 0.703, "quanta_with_the_chemical_potential_shifted_by_eV": {"-0.2": 49.8, "-0.1": 47.9, "+0.1": 44.9, "+0.2": 46.8}, "percent_in_the_up_spin": 51, "conductivity_over_the_bulk's_if_all_states_had_one_lifetime": 0.503}}, "density_of_states_at_the_chemical_potential_per_eV_and_atom_of_the_conductor": 0.946, "the_bulk's_density_of_states": 0.845, "work_function_eV": 4.6, "excess_energy_eV_per_atom": 0.155, "excess_energy_per_nominal_surface_J_m2": 2.74, "moments_in_the_atoms'_spheres_muB": {"least": -0.01, "most": 0.25, "sum": 0.62}}, "PBEsol+SOC": {"no_result": "It's magnetic in PBEsol, and we added spin–orbit coupling only where there are no moments."}}, "agreement_on_the_conductance_per_area": {"[1-210]": {"range_across_methods_as_percent_of_their_mean": 3, "it_is": "below the bulk's in every method"}, "[0001]": {"range_across_methods_as_percent_of_their_mean": 2, "it_is": "below the bulk's in every method"}}, "inside_the_film": {"about": "In r²SCAN. The shares of the conductance along [1-210] weigh each state by its projections on the atoms' spheres, which favour d orbitals.", "layers": 26, "spacings_of_the_top_layers_in_the_bulk_and_here_A": [[0.782, 0.686], [1.564, 1.544], [0.782, 0.775]], "percent_of_the_conductance_by_layer_from_the_top": [["Ru", 5.2], ["Ru", 4.9], ["Ru", 4.3], ["Ru", 3.6], ["Ru", 3.7], ["Ru", 3.9], ["Ru", 3.5], ["Ru", 3.3], ["Ru", 3.5], ["Ru", 3.6], ["Ru", 3.7], ["Ru", 3.6], ["Ru", 3.4], ["Ru", 3.4], ["Ru", 3.6], ["Ru", 3.7], ["Ru", 3.5], ["Ru", 3.5], ["Ru", 3.3], ["Ru", 3.4], ["Ru", 3.9], ["Ru", 3.6], ["Ru", 3.6], ["Ru", 4.3], ["Ru", 4.9], ["Ru", 5.2]], "surface_states": {"about": "States with over three quarters of their weight within 5 Å of the outermost atoms. We haven't tested which of them are topological.", "percent_of_the_conductance": 7, "percent_of_the_atoms_that_lie_there": 38}}, "structure_in_r²SCAN": {"repeat_A": [[2.7086, 0.0, 0.0], [0.0, 4.2646, 0.0]], "currents'_directions": {"[1-210]": [1.0, 0.0, 0.0], "[0001]": [0.0, 1.0, 0.0]}, "atoms_A": [["Ru", 1.354, 5.331, 7.591], ["Ru", 0.0, 3.198, 8.277], ["Ru", 0.0, 5.331, 9.821], ["Ru", 1.354, 3.198, 10.596], ["Ru", 1.354, 5.331, 12.183], ["Ru", 0.0, 3.198, 12.963], ["Ru", 0.0, 5.331, 14.525], ["Ru", 1.354, 3.198, 15.307], ["Ru", 1.354, 5.331, 16.864], ["Ru", 0.0, 3.198, 17.649], ["Ru", 0.0, 5.331, 19.215], ["Ru", 1.354, 3.198, 19.998], ["Ru", 1.354, 5.331, 21.558], ["Ru", 0.0, 3.198, 22.342], ["Ru", 0.0, 5.331, 23.902], ["Ru", 1.354, 3.198, 24.685], ["Ru", 1.354, 5.331, 26.251], ["Ru", 0.0, 3.198, 27.036], ["Ru", 0.0, 5.331, 28.593], ["Ru", 1.354, 3.198, 29.375], ["Ru", 1.354, 5.331, 30.937], ["Ru", 0.0, 3.198, 31.717], ["Ru", 0.0, 5.331, 33.304], ["Ru", 1.354, 3.198, 34.079], ["Ru", 1.354, 5.331, 35.623], ["Ru", 0.0, 3.198, 36.309]], "their_moments_muB": [0.43, 0.02, 0.02, 0.0, -0.01, 0.02, 0.01, -0.01, -0.01, 0.0, 0.01, 0.0, 0.0, 0.0, 0.0, 0.01, 0.0, -0.01, -0.01, 0.01, 0.02, -0.01, 0.0, 0.02, 0.02, 0.43]}, "notes_on_the_results": {"doubts": ["It has moments in r²SCAN, unlike the bulk in these runs. r²SCAN tends to overestimate a metal's moments, so they may be too large or spurious.", "The methods differ by over half on the largest moment, which is part of their spread."]}, "run_times": ["r²SCAN relaxation of a bulk crystal, in VASP, 2 runs (2 atoms): 24 to 67 s each on 16 vCPUs (AMD EPYC).", "r²SCAN bands of a bulk crystal, in VASP (2 atoms): 178 s on 16 vCPUs (AMD EPYC).", "PBEsol relaxation of a bulk crystal, in VASP, 2 runs (2 atoms): 9 to 29 s each on 16 vCPUs (AMD EPYC).", "PBEsol bands of a bulk crystal, in VASP (2 atoms): 74 s on 16 vCPUs (AMD EPYC).", "RPBE relaxation of a bulk crystal, in VASP, 2 runs (2 atoms): 18 to 44 s each on 16 vCPUs (AMD EPYC, Intel Xeon).", "RPBE bands of a bulk crystal, in VASP (2 atoms): 67 s on 16 vCPUs (AMD EPYC).", "PBEsol bands with spin–orbit coupling of a bulk crystal, in VASP (2 atoms): 340 s on 16 vCPUs (AMD EPYC).", "PBEsol relaxation of a film, in VASP, 2 runs (26 atoms): 1,760 to 5,559 s each on 32 vCPUs (AMD EPYC).", "r²SCAN relaxation of a film, in VASP, 2 runs (26 atoms): 2,728 to 5,295 s each on 32 vCPUs (AMD EPYC).", "r²SCAN single point of a film, in VASP, 3 runs (26 atoms): 3,250 to 8,485 s each on 32 vCPUs (AMD EPYC).", "r²SCAN bands of a film, in VASP (26 atoms): 21,378 s on 32 vCPUs (Intel Xeon).", "r²SCAN single point of a bulk crystal, in VASP (2 atoms): 294 s on 16 vCPUs (AMD EPYC).", "PBEsol bands of a film, in VASP (26 atoms): 7,894 s on 32 vCPUs (AMD EPYC).", "PBEsol single point of a film, in VASP (26 atoms): 2,643 s on 32 vCPUs (AMD EPYC).", "PBEsol single point of a bulk crystal, in VASP (2 atoms): 55 s on 16 vCPUs (AMD EPYC).", "RPBE bands of a film, in VASP (26 atoms): 8,660 s on 32 vCPUs (AMD EPYC).", "RPBE single point of a film, in VASP (26 atoms): 3,630 s on 32 vCPUs (Intel Xeon).", "RPBE single point of a bulk crystal, in VASP (2 atoms): 94 s on 16 vCPUs (AMD EPYC)."]}